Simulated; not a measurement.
{"formula": "Cs4PbBr6", "space_group": "R-3c", "property": "large polarons", "method": {"name": "r²SCAN+rVV10, by Fröhlich's model and Feynman's solution of it, from the band masses, the Born charges and the vibrations at Γ, with the response to a field in r²SCAN", "program": "dft", "known_error": "In our tests on six simple semiconductors and halides, the electrons' coupling lay within 20% of the value that follows from measurements in five (listed by Devreese, arXiv:cond-mat/0004497) and was half of it in CuCl (whose measured phonon we took from memory), and holes, edges of d or f bands and compounds of Pb, Bi or Po weren't tested."}, "notes": ["Spin–orbit coupling is left out. Where an edge is made of the levels of Pb or Br, other than s levels, it can change that carrier's mass severalfold, and the other values change with the mass.", "Masses are in electron masses, at the polar phonons' energy from each band edge, and α is the Fröhlich coupling. The model leaves out short-range forces, which can trap a carrier whatever its α.", "Here k is in the reciprocal vectors of the cell that is given.", "The remaining notes are on the crystal's structure and ground state.", "Without spin–orbit coupling, the gap in r²SCAN+rVV10 of a halide of Tl or Pb is typically about 10% too narrow.", "With spin–orbit coupling a gap in r²SCAN+rVV10 is usually too narrow, so it needn't be nearer the real one than the gap without."], "caution": "Some of these results are doubtful; see the notes after them.", "structure": {"cell": {"a": 13.597, "c": 17.244}, "sites": [["Cs", "6a", 0, 0, 0.25], ["Cs", "18e", 0.3769, 0, 0.25], ["Pb", "6b", 0, 0, 0], ["Br", "36f", 0.0297, 0.1948, 0.398]], "relaxed_in": "r²SCAN+rVV10", "starting_structure": "a measured one from the Crystallography Open Database"}, "values": {"electron_frohlich_coupling": 6.14, "electron_polaron_binding_meV": null, "electron_polaron_mass_m_e": null, "hole_frohlich_coupling": null, "hole_polaron_binding_meV": null, "hole_polaron_mass_m_e": null, "mean_longitudinal_polar_phonon_meV": 15}, "ground_state": {"method": "r²SCAN+rVV10", "program": "dft", "energy_above_hull_meV_per_atom": 0, "magnetic_order": "none"}, "notes_on_the_results": {"notes": ["ε∞ is 3.01 and ε₀ is 7.12, and 1/ε∞ − 1/ε₀, as a mean over directions, is 0.192. The longitudinal polar modes that screen most lie between 13 and 16 meV.", "Electrons, at Γ: the conductivity mass is 1.1, and α uses ⟨√m⟩² = 1.1. Summed over the polar modes, α is 6.14, and with a mean phonon of 15 meV the length √(ħ/2mω) is 15.2 Å. The polaron is bound by 103 meV, and its mass is 8.3. The polaron's binding and mass count as no value, since so strongly coupled a carrier may well trap itself and hop, which a large polaron's model doesn't describe.", "Holes, at Γ: the conductivity mass is 3.6, and α uses ⟨√m⟩² = 4.6. Summed over the polar modes, α is 12.48, and with a mean phonon of 15 meV the length √(ħ/2mω) is 7.4 Å. The polaron is bound by 290 meV, and its mass is 2200. With the band's anisotropy, the coupling is taken to add to the polaron's mass as α = 14.13 would in a round band. By direction and band, the masses run from about 2.8 to 25 or more, so one mass stands for them only roughly. The polaron's binding and mass are unsure, since so strongly coupled a carrier may well trap itself and hop, which a large polaron's model doesn't describe. None of these numbers for the holes counts as a value, since their band is so far from a parabola that the fitted conductivity mass may be far too light, and since in r²SCAN+rVV10 another valley at a point near k = (0, 0, 1.39), or a flat stretch of the band, lies within 0.05 eV of their edge, and the model leaves that out.", "The lowest vibration at Γ, at 20 cm⁻¹, is too near zero to tell whether the crystal would distort."]}, "run_times": {"this_property": ["r²SCAN+rVV10 finite-difference Γ-point phonons with their ground state (22 atoms, 3×3×3 k-mesh): 83 s on 16 vCPUs (AMD EPYC).", "r²SCAN DFPT permittivity and Born charges with their ground state (22 atoms, 3×3×3 k-mesh, further k-points of its own for the field's response): 25 s on 16 vCPUs (AMD EPYC).", "r²SCAN+rVV10 single point with band energies (22 atoms, 3×3×3 k-mesh, bands at 56 k-points): 28 s on 16 vCPUs (AMD EPYC).", "r²SCAN+rVV10 single point with band energies, 2 runs (22 atoms, 3×3×3 k-mesh): 13 s (bands at 11 k-points) and 13 s (bands at 7 k-points) on 16 vCPUs.", "Together these used 43 vCPU-minutes."]}}